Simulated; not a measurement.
{"formula": "Ba(OH)Br·2H2O", "space_group": "P4/nmm", "property": "electronic permittivity and Born charges", "method": {"name": "HSE06 perturbation theory, with the ions held, on the structure from r²SCAN+rVV10", "program": "dft", "known_error": "In our tests of HSE06 on 19 crystals without moments, the electronic permittivity was typically 2% from the measured one, and at worst 35% too low, but no tested crystal was molecular or hydrogen-bonded."}, "notes": ["The indices and the reflectance, at normal incidence, hold well below the gap and above the vibrations, and the polarisability is by Clausius and Mossotti's relation. A single permittivity is a mean over directions, and the single index and the reflectance follow from the mean electronic permittivity. The principal indices are listed lowest first, and the birefringence is their spread.", "Tensors have x along a and y in the plane of a and b, and a Born tensor is that of the atom at its site's listed position, with a row for each direction of the field. An element's sites are numbered in the structure's order.", "The structure's stability wasn't tested in HSE06.", "The remaining notes are on the crystal's structure and ground state.", "The gap in r²SCAN+rVV10 is typically 20 to 30% too narrow, by our tests."], "structure": {"origin_choice": 2, "cell": {"a": 4.551, "c": 11.561}, "sites": [["Ba", "2c", 0.25, 0.25, 0.1933], ["O", "2c", 0.25, 0.25, 0.5614], ["O", "4f", 0.75, 0.25, 0.331], ["H", "2c", 0.25, 0.25, 0.4783], ["H", "8i", 0.25, 0.5707, 0.6178], ["Br", "2c", 0.25, 0.25, 0.9015]], "relaxed_in": "r²SCAN+rVV10", "starting_structure": "a measured one, of the deuterated compound, from the Crystallography Open Database"}, "values": {"electronic_permittivity": 2.83, "refractive_index": 1.68, "principal_refractive_indices": [1.646, 1.698, 1.698], "birefringence": 0.052, "reflectance_below_the_gap": 0.065, "electronic_polarisability_Å3_per_formula_unit": 10.8, "electronic_permittivity_tensor": [[2.88, 0, 0], [0, 2.88, 0], [0, 0, 2.71]], "born_charges_e": [{"site": "Ba", "mean": 2.57, "tensor": [[2.64, 0, 0], [0, 2.64, 0], [0, 0, 2.41]]}, {"site": "O1", "mean": -1.59, "tensor": [[-1.76, 0, 0], [0, -1.76, 0], [0, 0, -1.25]]}, {"site": "O2", "mean": -1.52, "tensor": [[-1.32, 0, 0], [0, -1.87, 0], [0, 0, -1.36]]}, {"site": "H1", "mean": 0.31, "tensor": [[0.35, 0, 0], [0, 0.35, 0], [0, 0, 0.21]]}, {"site": "H2", "mean": 0.74, "tensor": [[0.33, 0, 0], [0, 1.31, 0.56], [0, 0.55, 0.58]]}, {"site": "Br", "mean": -1.2, "tensor": [[-1.32, 0, 0], [0, -1.32, 0], [0, 0, -0.97]]}]}, "ground_state": {"method": "r²SCAN+rVV10", "program": "dft", "energy_above_hull_meV_per_atom": 0, "magnetic_order": "none"}, "run_times": {"this_property": ["HSE06 single point (20 atoms, 16 k-points): 11 s on 16 vCPUs (AMD EPYC).", "HSE06 DFPT permittivity and Born charges with their ground state (20 atoms, 16 k-points, further k-points of its own for the field's response): 46 s on 16 vCPUs (AMD EPYC).", "Together these used 15 vCPU-minutes."]}}